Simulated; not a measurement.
{"formula": "K4W2O6S2·3H2O", "space_group": "C2/c", "property": "electric field gradients and quadrupole couplings", "method": {"name": "r²SCAN", "program": "dft", "known_error": "In our tests on 74 crystals, 83 quadrupole couplings of various elements lay typically 10% from the measured ones, and within 25% four times in five, though small ones can be far off."}, "notes": ["The gradients are for atoms at rest. Vzz is the tensor's principal value of largest size. A coupling is the size of eQVzz/h, for the isotope's tabulated quadrupole moment Q (Stone, IAEA, INDC(NDS)-0833, 2021). A site's number counts its element's sites in the structure's order.", "Spin–orbit coupling is left out, which can move the gradients at and beside W. In our tests it moved some heavy elements' by next to nothing, and Bi's in Bi₂Se₃ by over half.", "We haven't compared a gradient at W with measurement, so the known error doesn't cover it.", "Our tests had no ²H. Where water or a CH₃, NH₃ or NH₄ group turns, a measured coupling is an average, and can be far smaller.", "The remaining notes are on the crystal's structure and ground state.", "In a wide-gap oxide of Ti, V, Nb, Ta, Mo or W, the gap in r²SCAN is typically 0 to 15% below the measured edge of absorption, by our tests."], "caution": "Some of these results are doubtful; see the notes after them.", "structure": {"cell": {"a": 9.9, "b": 8.361, "c": 18.52, "beta": 99.3}, "sites": [["K", "8f", 0.0684, 0.1942, 0.0619], ["K", "8f", 0.2074, 0.0128, 0.7858], ["W", "8f", 0.0743, 0.3835, 0.8794], ["O", "4e", 0, 0.2085, 0.25], ["O", "8f", 0.0206, 0.4414, 0.1496], ["O", "8f", 0.1621, 0.41, 0.9696], ["O", "8f", 0.1939, 0.1132, 0.429], ["O", "8f", 0.1986, 0.3422, 0.8237], ["H", "8f", 0.005, 0.2833, 0.2098], ["H", "8f", 0.2397, 0.305, 0.5784], ["H", "8f", 0.2449, 0.0431, 0.4662], ["S", "8f", 0.0663, 0.1729, 0.6233]], "relaxed_in": "r²SCAN", "starting_structure": "a calculated one from the Materials Project"}, "values": {"sites": {"K1": {"Vzz_1e21_V_per_m2": -1.54, "asymmetry": 0.22, "Vzz_axis": "at 13° to its shortest bond (to O)", "isotope": "39K", "quadrupole_coupling_size_MHz": 2.24, "highest_NQR_line_MHz": 1.13}, "K2": {"Vzz_1e21_V_per_m2": -1.3, "asymmetry": 0.69, "Vzz_axis": "at 28° to its shortest bond (to O)", "isotope": "39K", "quadrupole_coupling_size_MHz": 1.9, "highest_NQR_line_MHz": 1.02}, "W": {"Vzz_1e21_V_per_m2": -10.6, "asymmetry": 0.82}, "O1": {"Vzz_1e21_V_per_m2": -13.4, "asymmetry": 0.78, "isotope": "17O", "quadrupole_coupling_size_MHz": 8.27, "highest_NQR_line_MHz": 2.27}, "O2": {"Vzz_1e21_V_per_m2": -1.62, "asymmetry": 0.52, "isotope": "17O", "quadrupole_coupling_size_MHz": 1.0, "highest_NQR_line_MHz": 0.287}, "O3": {"Vzz_1e21_V_per_m2": -1.88, "asymmetry": 0.13, "isotope": "17O", "quadrupole_coupling_size_MHz": 1.16, "highest_NQR_line_MHz": 0.347}, "O4": {"Vzz_1e21_V_per_m2": -13.8, "asymmetry": 0.83, "isotope": "17O", "quadrupole_coupling_size_MHz": 8.56, "highest_NQR_line_MHz": 2.33}, "O5": {"Vzz_1e21_V_per_m2": 1.38, "asymmetry": 0.75, "isotope": "17O", "quadrupole_coupling_size_MHz": 0.856, "highest_NQR_line_MHz": 0.236}, "H1": {"Vzz_1e21_V_per_m2": 3.49, "asymmetry": 0.13, "isotope": "2H", "quadrupole_coupling_size_MHz": 0.241, "highest_NQR_line_MHz": 0.189}, "H2": {"Vzz_1e21_V_per_m2": 3.86, "asymmetry": 0.12, "isotope": "2H", "quadrupole_coupling_size_MHz": 0.267, "highest_NQR_line_MHz": 0.208}, "H3": {"Vzz_1e21_V_per_m2": 3.49, "asymmetry": 0.13, "isotope": "2H", "quadrupole_coupling_size_MHz": 0.242, "highest_NQR_line_MHz": 0.189}, "S": {"Vzz_1e21_V_per_m2": 4.18, "asymmetry": 0.21, "isotope": "33S", "quadrupole_coupling_size_MHz": 7.01, "highest_NQR_line_MHz": 3.53}}}, "ground_state": {"method": "r²SCAN", "program": "dft", "energy_above_hull_meV_per_atom": 0, "magnetic_order": "none"}, "notes_on_the_results": {"notes": ["Where the asymmetry is near 1, Vzz's sign and axis say little."]}, "run_times": {"this_property": ["r²SCAN single point with electric field gradients (46 atoms, 64 k-points): 20 s on 16 vCPUs (AMD EPYC)."]}}